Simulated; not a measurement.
{"formula": "K3AuSe2", "space_group": "R-3c", "property": "lattice thermal conductivity", "of": {"temperature_K": 300}, "method": {"name": "the phonons' Boltzmann equation with three-phonon, four-phonon and isotope scattering, and wave-like tunnelling between branches, on forces from r²SCAN+rVV10", "program": "The DFT code, phono3py 4.13 and FourPhonon 1.3, with our own scripts for the force constants", "known_error": "In our test of r²SCAN near 300 K on 44 crystals that are bonded in three dimensions, it lay typically 13% above single crystals' measured values and 50% above polycrystals', and one in ten was off by a factor of 2."}, "notes": ["The conductivity is a mean over directions, for the perfect lattice as it is at 0 K, whether or not that survives to this temperature.", "The force constants were fitted to the forces in 90 randomly displaced supercells, with Born charges found by perturbation theory with r²SCAN.", "The strongest bonds set the cubic forces' share, which says little of a loosely held atom.", "The carriers' medians are weighted by the heat that each mode carries, and that of the free path needn't be the product of the other two. These medians follow whichever modes still carry the heat, so more scattering can raise them.", "Branches are counted from the lowest at each wavevector.", "The phonons' mesh has 729 wavevectors, and a listed mode's share of the heat is that of all its equivalent wavevectors together. The modes nearest Γ also stand for the longer waves that the mesh misses, so their shares, and those of the lowest frequencies, depend on the mesh.", "Tunnelling between branches is in the conductivity, and is left out of the shares of the heat and of the medians.", "Wavevectors q are in the reciprocal axes of the conventional cell.", "The values leave out spin–orbit coupling.", "The remaining notes are on the crystal's structure and ground state.", "The gap in r²SCAN+rVV10 is typically 20 to 30% too narrow, by our tests.", "With spin–orbit coupling a gap in r²SCAN+rVV10 is usually too narrow, so it needn't be nearer the real one than the gap without."], "structure": {"cell": {"a": 8.836, "c": 18.083}, "sites": [["K", "18e", 0.2908, 0, 0.25], ["Au", "6b", 0, 0, 0], ["Se", "12c", 0, 0, 0.1344]], "relaxed_in": "r²SCAN+rVV10", "starting_structure": "a measured one from the Crystallography Open Database"}, "values": {"conductivity_W_per_m_K": 1.3, "conductivity_by_axis_W_per_m_K": {"a": 1.2, "b": 1.2, "c": 1.5}, "isotopically_pure_conductivity_W_per_m_K": 1.3, "conductivity_in_100_nm_grains_W_per_m_K": 0.92, "conductivity_by_axis_within_one_100_nm_grain_W_per_m_K": {"a": 0.79, "b": 0.79, "c": 1.2}, "frequency_below_which_heat_is_carried_in_100_nm_grains_cm-1": {"50%": 30, "90%": 83}, "percent_of_heat_by_the_lowest_three_branches_in_100_nm_grains": 68, "lattice_thermal_diffusivity_mm2_per_s": 1.1, "isochoric_heat_capacity_MJ_per_m3_K": 1.19, "heat_carriers": {"median_free_path_nm": 28, "median_speed_km_per_s": 1.4, "median_lifetime_ps": 18, "percent_of_heat_capacity_that_carries_half_the_heat": 1.0}, "frequency_below_which_heat_is_carried_cm-1": {"50%": 24, "90%": 66}, "percent_of_heat_by_frequency_cm-1": {"0 to 10": 8, "10 to 20": 28, "20 to 30": 25, "30 to 40": 16, "40 to 50": 7, "50 to 60": 3, "60 to 70": 4, "70 to 80": 1, "80 to 90": 2, "90 to 100": 1, "over 100": 4}, "percent_of_heat_by_branch": {"1": 26, "2": 24, "3": 28, "4": 4, "5": 2, "6": 2, "7 to 36": 15}, "modes_that_carry_the_most_heat": [{"branch": 3, "at": "q = (1/9, 0, 0)", "equivalent_wavevectors": 6, "frequency_cm-1": 13, "speed_km_per_s": 2.7, "lifetime_ps": 78, "percent_of_heat": 6.2}, {"branch": 1, "at": "q = (1/9, 0, 0)", "equivalent_wavevectors": 6, "frequency_cm-1": 7, "speed_km_per_s": 1.4, "lifetime_ps": 260, "percent_of_heat": 5.4}, {"branch": 3, "at": "q = (0, 0, 1/3)", "equivalent_wavevectors": 2, "frequency_cm-1": 19, "speed_km_per_s": 3.0, "lifetime_ps": 55, "percent_of_heat": 2.7}, {"branch": 3, "at": "q = (1/9, 1/9, 0)", "equivalent_wavevectors": 6, "frequency_cm-1": 23, "speed_km_per_s": 2.5, "lifetime_ps": 40, "percent_of_heat": 2.4}, {"branch": 2, "at": "q = (1/9, 1/9, 1/3)", "equivalent_wavevectors": 12, "frequency_cm-1": 16, "speed_km_per_s": 1.5, "lifetime_ps": 53, "percent_of_heat": 2.4}, {"branch": 2, "at": "q = (1/9, 0, 1/3)", "equivalent_wavevectors": 6, "frequency_cm-1": 12, "speed_km_per_s": 1.6, "lifetime_ps": 77, "percent_of_heat": 2.3}, {"branch": 2, "at": "q = (0, 1/9, 1/3)", "equivalent_wavevectors": 6, "frequency_cm-1": 12, "speed_km_per_s": 1.5, "lifetime_ps": 80, "percent_of_heat": 2.2}, {"branch": 3, "at": "q = (0, 1/9, 1/3)", "equivalent_wavevectors": 6, "frequency_cm-1": 23, "speed_km_per_s": 2.8, "lifetime_ps": 22, "percent_of_heat": 2.1}], "heat_capacity_weighted_anharmonic_linewidth_percent_of_frequency": 3.4, "cubic_forces_at_classical_thermal_displacements_percent_of_harmonic": 28, "four_phonon_percent_of_heat_carrying_phonons_scattering": 9, "tunnelling_percent_of_conductivity": 9}, "ground_state": {"method": "r²SCAN+rVV10", "program": "dft", "energy_above_hull_meV_per_atom": 0, "magnetic_order": "none"}, "notes_on_the_results": {"notes": ["The conductivity would be 10% higher without four-phonon scattering, and unchanged in the relaxation-time approximation.", "Our own correction for the longest sound waves, which phono3py's mesh samples poorly, gives 11% of the conductivity.", "The grains' walls are taken to scatter every phonon. The conductivity in grains includes 0.12 W/(m K) of tunnelling, which was calculated again with the walls' scattering added to the modes' widths. The values by axis within one grain include tunnelling.", "Tunnelling isn't calculated again for the mean values without four-phonon scattering and with one isotope of each element, but is held at 0.12 W/(m K).", "By the fitted force constants, the lowest optical mode at Γ is 48 cm⁻¹, moving the atoms mostly perpendicular to c, with 82% of its kinetic energy on Au and 12% on Se; and the lowest mode of the waves that double the cell, at q = (0, 1/2, 1), is 30 cm⁻¹, moving the atoms mostly perpendicular to c, with 57% of its kinetic energy on Au, 27% on Se and 16% on K. Under 40 cm⁻¹ the fit can be off by tens of cm⁻¹, and can hide a weak instability. A mode can be low because its atoms are heavy, so these shares needn't show which atom is held most loosely.", "A separate calculation of its harmonic spectrum, by frozen waves, found no imaginary mode at its own wavevectors."]}, "run_times": {"this_property": ["Drawing of randomly displaced supercells: 1 s on 4 vCPUs (AMD EPYC).", "r²SCAN+rVV10 single point, 94 runs: from 6 s (36 atoms, 4 k-points) to 39 s (60 atoms, 12 k-points) on 16 vCPUs (AMD EPYC), summing to 26 min.", "r²SCAN DFPT permittivity and Born charges with their ground state (12 atoms, 50 k-points, further k-points of its own for the field's response): 28 s on 16 vCPUs (AMD EPYC).", "phono3py and FourPhonon, phonon Boltzmann transport with three-phonon scattering and randomly sampled four-phonon processes, after a fit of force constants to given forces (12 atoms, 729 three-phonon q-points): 2.9 min on 16 vCPUs (AMD EPYC).", "Together these used 7.9 vCPU-hours."]}}